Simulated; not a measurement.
{"formula": "In7AlP8", "space_group": "F-43m", "property": "phonon-limited carrier mobility", "of": {"carriers": "holes"}, "method": {"name": "Iterated Boltzmann equation with all phonons and electron–phonon matrix elements in PBEsol at the structure given, dipoles and quadrupoles included, on bands that our own script fitted to HSE06's, with spin–orbit coupling in the bands but not in the permittivities", "program": "ABINIT 10.8.3, and our DFT code for HSE06's bands", "known_error": "It leaves out defects, dopants and two-phonon scattering, and in our tests on ten mobilities it gave 0.7 to 3.2 times the measured value, and typically 1.7 times."}, "notes": ["The mobility is the ordered model's. Order can split the bands' edges, and scattering by disorder is left out, so the disordered alloy's may be several times lower.", "The remaining notes are on the crystal's structure and ground state.", "The gap in r²SCAN+rVV10 is typically 20 to 30% too narrow, by our tests."], "values": {"drift_mobility_300K_cm2_per_V_s": 150, "weighted_mobility_300K_cm2_per_V_s": 160, "diffusion_coefficient_300K_cm2_per_s": 3.9, "momentum_relaxation_time_300K_fs": 54, "acoustic_branches_share_of_resistance_to_nearest_5_percent": 20, "conductivity_mass_300K_in_electron_masses": 0.63, "density_of_states_mass_of_all_valleys_300K_in_electron_masses": 1.0, "effective_density_of_states_300K_1e19_per_cm3": 2.6, "modelled_seebeck_coefficient_at_1e18_per_cm3_300K_microvolt_per_K": 460, "modelled_highest_power_factor_300K_microwatt_per_cm_K2": 21, "electronic_permittivity": 9.0, "static_permittivity": 11.8, "highest_phonon_energy_meV": 50}, "structure": {"cell": {"a": 11.663}, "sites": [["In", "4a", 0, 0, 0], ["In", "24g", 0.0006, 0.25, 0.25], ["Al", "4b", 0.5, 0.5, 0.5], ["P", "16e", 0.3806, 0.3806, 0.3806], ["P", "16e", 0.875, 0.875, 0.875]], "relaxed_in": "r²SCAN+rVV10", "starting_structure": "an ordered model of a disordered alloy, made by putting other elements into a structure from the Materials Project or the Crystallography Open Database and relaxing it with the learned potential PET-OMat"}, "ground_state": {"method": "r²SCAN+rVV10", "program": "our DFT code", "energy_above_hull_meV_per_atom": 9, "magnetic_order": "none"}, "notes_on_the_results": {"notes": ["The holes lie in one valley at Γ. The band nearest the gap holds 91% of the holes, and the next bands hold the rest.", "The permittivities are PBEsol's, with its gap widened by 0.87 eV, as much as HSE06 widens it between PBEsol's edges. 1/ε∞ − 1/ε₀, together with the polar phonons' energy, sets how strongly those of long wavelength scatter. At shorter wavelengths the scattering keeps more of PBEsol's own screening.", "The Seebeck coefficient and the power factor are from a model with these carriers alone, in which the conductivity is a power of the energy, fitted to the Boltzmann equation's solution. The power factor is the highest within the doping that the model covers, at about 4 × 10¹⁹ per cm³. The model leaves out scattering by dopants, screening by their carriers, and phonon drag. In our tests on 19 samples of seven crystals, within the doping that it covers, the model gave 0.3 to 1.4 times the measured Seebeck coefficients, and typically 0.8 times. It gave 1.2 to 6 times four measured power factors. With a third as many wavevectors the power factor is 20% higher. On that mesh the mobility changes the other way, so the difference comes from the model's fitted exponent or the density-of-states mass.", "With PBEsol's own bands (conductivity mass 0.66 mₑ) and electronic permittivity (11.0), the mobility would be about the same. With a third as many wavevectors for the carriers, the mobility is 12% lower, so a finer mesh would probably raise it further."]}, "run_times": {"this_property": ["ABINIT, PBEsol search for band valleys with its ground state (16 atoms, bands with spin–orbit coupling): 45 min on 32 vCPUs (AMD EPYC).", "ABINIT, PBEsol DFPT electron–phonon coupling with its ground state and iterative Boltzmann mobilities (16 atoms, 2×2×2 q-mesh, k-meshes up to 26×26×26 near the band edge, bands with spin–orbit coupling): 10 h on 60 vCPUs (Intel Xeon)."]}}